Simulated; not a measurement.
{"formula": "Na2SrP4O12", "space_group": "P4/nbm", "property": "large polarons", "method": {"name": "r²SCAN, by Fröhlich's model and Feynman's solution of it, from the band masses, the Born charges and the vibrations at Γ", "program": "dft", "known_error": "In our tests on six simple semiconductors and halides, the electrons' coupling lay within 20% of the value that follows from measurements in five (listed by Devreese, arXiv:cond-mat/0004497) and was half of it in CuCl (whose measured phonon we took from memory), and holes, edges of d or f bands and compounds of Pb, Bi or Po weren't tested."}, "notes": ["Masses are in electron masses, at the polar phonons' energy from each band edge, and α is the Fröhlich coupling. The model leaves out short-range forces, which can trap a carrier whatever its α.", "The remaining notes are on the crystal's structure and ground state.", "The gap in r²SCAN is typically 20 to 30% too narrow, by our tests."], "caution": "Some of these results are doubtful; see the notes after them.", "structure": {"origin_choice": 2, "cell": {"a": 9.846, "c": 4.996}, "sites": [["Na", "4e", 0, 0, 0], ["Sr", "2a", 0.25, 0.25, 0], ["P", "8l", 0.5374, 0.25, 0.5], ["O", "8m", 0.1402, 0.8598, 0.3686], ["O", "16n", 0.0368, 0.1879, 0.272]], "relaxed_in": "r²SCAN", "starting_structure": "a measured one from the Crystallography Open Database"}, "values": {"electron_frohlich_coupling": 3.23, "electron_polaron_binding_meV": 176, "electron_polaron_mass_m_e": 1.0, "hole_frohlich_coupling": 6.64, "hole_polaron_binding_meV": null, "hole_polaron_mass_m_e": null, "mean_longitudinal_polar_phonon_meV": 52}, "ground_state": {"method": "r²SCAN", "program": "dft", "energy_above_hull_meV_per_atom": 0, "magnetic_order": "none"}, "notes_on_the_results": {"notes": ["ε∞ is 2.46 and ε₀ is 6.72, and 1/ε∞ − 1/ε₀, as a mean over directions, is 0.258. The longitudinal polar modes that screen most lie between 17 and 159 meV. One mean stands for them only roughly.", "Electrons, at Γ: the conductivity mass is 0.51, and α uses ⟨√m⟩² = 0.51. Summed over the polar modes, α is 3.23, and with a mean phonon of 52 meV the length √(ħ/2mω) is 12.0 Å. The polaron is bound by 176 meV, and its mass is 1.0.", "Holes, at Γ: the conductivity mass is 2.1, and α uses ⟨√m⟩² = 2.2. Summed over the polar modes, α is 6.64, and with a mean phonon of 53 meV the length √(ħ/2mω) is 5.8 Å. The polaron is bound by 399 meV, and its mass is 26. The polaron's binding and mass count as no value, since so strongly coupled a carrier may well trap itself and hop, which a large polaron's model doesn't describe."]}, "run_times": {"this_property": ["r²SCAN DFPT Γ-point phonons, permittivity and Born charges with their ground state (38 atoms, 24 k-points, further k-points of its own for the field's response): 77 s on 16 vCPUs (AMD EPYC).", "r²SCAN single point with band energies (38 atoms, 24 k-points, bands at 49 k-points): 20 s on 16 vCPUs (AMD EPYC).", "Together these used 26 vCPU-minutes."]}}